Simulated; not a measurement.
{"formula": "Cs2Sc2ZrTe6", "space_group": "C2/m", "property": "relaxed structure and formation energy", "method": {"name": "r²SCAN+rVV10", "program": "dft"}, "notes": ["A learned potential took the relaxation's first steps, and DFT finished it. No distortion of lower symmetry was looked for, except any that an order of spins or orbitals brings, so the crystal may be unstable against one.", "The values with spin–orbit coupling rest on a further run, with no atom moved. All the others leave it out.", "The hull is built from a list of measured and predicted phases of these elements, in the same method. Most of those were relaxed by a learned potential and then loosely by DFT, which in a few left the potential's cell as it was.", "In our tests the cohesive energies of 22 transition metals missed by 0.4 eV per atom on average, and a compound carries its elements' errors in proportion.", "A label such as Te1 counts that element's sites, in the structure's order.", "The formation energy is relative to bcc Cs, hcp Sc (ferromagnetic in r²SCAN+rVV10, unlike the real metal; the moments lower that metal by about 40 meV per Sc atom), ω-Zr (lower in r²SCAN+rVV10 than its usual form) and trigonal Te.", "Our list of phases has no other structure of this formula, so none was compared.", "Without spin–orbit coupling, a narrow gap in r²SCAN+rVV10 of a compound of Sb, Te, Hg or Tl can be too wide as well as too narrow.", "With spin–orbit coupling a gap in r²SCAN+rVV10 is usually too narrow, so it needn't be nearer the real one than the gap without."], "caution": "Some of these results are doubtful; see the notes after them.", "values": {"formation_energy_eV_per_atom": -1.377, "energy_above_hull_meV_per_atom": 0, "cohesive_energy_eV_per_atom": 4.19, "band_gap_eV": 0.65, "gap_is_direct": false, "least_direct_gap_eV": 1.12, "density_g_per_cm3": 4.89, "volume_Å3_per_atom": 37.43, "magnetic_order": "none", "formation_energy_with_spin_orbit_eV_per_atom": -1.37, "band_gap_with_spin_orbit_eV": 0.36, "least_direct_gap_with_spin_orbit_eV": 0.8, "dimensions_of_bonding": 3, "is_polar": false, "nearest_neighbours_Å": {"Zr–Te": 2.91, "Sc–Te": 2.93, "Cs–Te": 3.75}, "neighbours": {"Cs": "6 Te (2 at 3.75 and 4 at 3.76 Å)", "Sc": "6 Te (2 at 2.93, 2 at 2.94 and 2 at 2.95 Å) [ScTe₆ octahedron]", "Zr": "6 Te (4 at 2.91 and 2 at 2.94 Å) [ZrTe₆ octahedron]", "Te1": "2 Sc at 2.94 Å, 1 Zr at 2.94 Å and 2 Cs at 3.75 Å", "Te2": "1 Zr at 2.91 Å, 2 Sc at 2.93 and 2.95 Å and 2 Cs at 3.76 Å"}, "lowest_mixture_of_other_formulas": [{"formula": "Cs3Sc3ZrTe8", "space_group": "R-3m", "share_of_atoms": 0.909, "formation_energy_eV_per_atom": -1.404, "structure_is_from": "Alexandria"}, {"formula": "ZrTe2", "space_group": "P-3m1", "share_of_atoms": 0.091, "formation_energy_eV_per_atom": -1.057, "structure_is_from": "the Materials Project"}], "energy_above_that_mixture_meV_per_atom": -5}, "structure": {"cell": {"a": 7.243, "b": 12.564, "c": 9.372, "beta": 105.09}, "sites": [["Cs", "4g", 0, 0.1664, 0], ["Sc", "4h", 0, 0.332, 0.5], ["Zr", "2c", 0, 0, 0.5], ["Te", "4i", 0.2735, 0, 0.3172], ["Te", "8j", 0.2297, 0.1641, 0.6839]], "relaxed_in": "r²SCAN+rVV10", "before_relaxation": {"source": "a calculated one from the Alexandria database", "space_group": "C2/m", "cell": {"a": 7.302, "b": 12.656, "c": 9.483, "beta": 105.01}, "sites": [["Cs", "4g", 0, 0.1664, 0], ["Sc", "4h", 0, 0.3319, 0.5], ["Zr", "2c", 0, 0, 0.5], ["Te", "4i", 0.2737, 0, 0.3188], ["Te", "8j", 0.2288, 0.1643, 0.6824]]}}, "notes_on_the_results": {"notes": ["With a gap as narrow as this crystal's, r²SCAN+rVV10 can put the wrong valley lowest, as it does in Ge.", "Through its 6 Te, Sc shares edges with 3 Sc and 3 Zr. Through its 6 Te, Zr shares edges with 6 Sc. That count leaves out Cs.", "The relaxed crystal is itself among the listed phases, one from Alexandria.", "No moments survive from a start with parallel spins.", "The band gap is indirect, from Γ to the zone-boundary point k = (0, 1, 0). The least direct gap lies at Γ. Here k is in the reciprocal axes of the conventional cell."], "on_the_method": {"known_error": "On compounds with a large volume per atom in our tests, it missed measured formation enthalpies by 0.06 eV per atom and volumes by 1.7% on average. Its competing phases and elements may have used any of our builds. Put on one zero, their energies agreed within 0.13 meV per atom in nine of ten, but about one magnetic run in fifty ended in another state."}}, "run_times": {"relaxation_and_ground_state": ["The learned potential PET-MAD, first guess at the structure, which DFT may not use (11 atoms): 13 s on 4 vCPUs (Intel Xeon).", "r²SCAN+rVV10 single point, 2 runs (11 atoms): 8 s (30 k-points) and 12 s (24 k-points, spin-polarised) on 4 vCPUs (AMD EPYC).", "r²SCAN+rVV10 single point (11 atoms, 96 k-points): 11 s on 16 vCPUs (AMD EPYC).", "r²SCAN+rVV10 relaxation, 2 runs (11 atoms): 10 s (45 k-points, 5 steps) and 19 s (100 k-points, 2 steps) on 16 vCPUs.", "r²SCAN+rVV10 single point with band energies, 3 runs (11 atoms, 75 k-points): from 6 s (bands at 34 k-points) to 15 s (bands at 117 k-points) on 16 vCPUs, summing to 34 s.", "r²SCAN+rVV10+SOC single point with band energies, 2 runs (11 atoms, 30 k-points): 12 s (with a search for the band edges over many further k-points) and 17 s (bands at 11 k-points) on 16 vCPUs (AMD EPYC).", "Together these used 30 vCPU-minutes."]}}